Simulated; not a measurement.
{"series": "Ions by the loss of Cl from GaClBrₙ, in the gas", "what_changes": "the number of Br ligands, n", "about": "These values are gathered from the members' own records, and the series may have further members that aren't given here. A pair of members is compared in the methods that have both. The methods disagree on it if two put it in opposite orders, each by more than any stated margin, and it's otherwise too close to tell if one is within that margin. Signs are counted likewise. A percentage is null where the mean size is within the margin. Agreement between methods doesn't show that they're right.", "quantities": [{"quantity": "the threshold at 0 K of dissociative attachment, with the electron on what is lost, in eV", "methods_and_checks": ["A threshold is the least energy that an electron has to bring for the parts at rest, with no barrier or resonance calculated, and a negative one means that the step gives out energy. Single points in PySCF, in a triple-zeta basis with diffuse functions (quadruple zeta for CCSD(T)), on ωB97X-D3(BJ) structures, with a shared spin–orbit shift and, unless the value is vertical, zero-point energy. A member may never have been made. Each ion has the lowest form that any start reached. Other isomers weren't searched for, and may lie lower. Thresholds of attachment aren't checked against measurements."], "members": [{"member": "e⁻ + GaCl → Ga + Cl⁻", "ωB97M-V": 1.17, "PBE0-D3(BJ)": 1.21, "r²SCAN-D4": 1.23, "B2GP-PLYP-D3(BJ)": 1.23, "CCSD(T)": 1.19}, {"member": "e⁻ + GaClBr → GaBr + Cl⁻", "ωB97M-V": -1.55, "PBE0-D3(BJ)": -1.35, "r²SCAN-D4": -1.27, "B2GP-PLYP-D3(BJ)": -1.44, "CCSD(T)": -1.51}, {"member": "e⁻ + GaClBr2 → GaBr2 + Cl⁻", "ωB97M-V": 0.45, "PBE0-D3(BJ)": 0.46, "r²SCAN-D4": 0.43, "B2GP-PLYP-D3(BJ)": 0.51, "CCSD(T)": 0.56}], "agreement": {"margin": 0.05, "all methods": {"on_each_member's_sign": {"agree": 3, "disagree": 0}, "on_each_pair's_order": {"agree": 3, "disagree": 0}}, "PBE0-D3(BJ) against ωB97M-V": {"on_each_member's_sign": {"agree": 3, "disagree": 0}, "on_each_pair's_order": {"agree": 3, "disagree": 0}, "mean_difference": 0.0833, "mean_absolute_difference_as_percent_of_the_mean_size": 7.9, "mean_absolute_difference_in_changes_between_members_as_percent_of_their_mean_size": 7.0}, "r²SCAN-D4 against ωB97M-V": {"on_each_member's_sign": {"agree": 3, "disagree": 0}, "on_each_pair's_order": {"agree": 3, "disagree": 0}, "mean_difference": 0.107, "mean_absolute_difference_as_percent_of_the_mean_size": 11.4, "mean_absolute_difference_in_changes_between_members_as_percent_of_their_mean_size": 11.0}, "B2GP-PLYP-D3(BJ) against ωB97M-V": {"on_each_member's_sign": {"agree": 3, "disagree": 0}, "on_each_pair's_order": {"agree": 3, "disagree": 0}, "mean_difference": 0.0767, "mean_absolute_difference_as_percent_of_the_mean_size": 7.3, "mean_absolute_difference_in_changes_between_members_as_percent_of_their_mean_size": 1.8}, "CCSD(T) against ωB97M-V": {"on_each_member's_sign": {"agree": 3, "disagree": 0}, "on_each_pair's_order": {"agree": 3, "disagree": 0}, "mean_difference": 0.0567, "mean_absolute_difference_as_percent_of_the_mean_size": 5.4, "mean_absolute_difference_in_changes_between_members_as_percent_of_their_mean_size": 3.3}}}, {"quantity": "the threshold at 0 K of dissociative ionisation, in eV", "methods_and_checks": ["A threshold is the least energy that an electron has to bring for the parts at rest, with no barrier or resonance calculated, and a negative one means that the step gives out energy. Single points in PySCF, in a triple-zeta basis with diffuse functions (quadruple zeta for CCSD(T)), on ωB97X-D3(BJ) structures, with a shared spin–orbit shift and, unless the value is vertical, zero-point energy. A member may never have been made. Each ion has the lowest form that any start reached. Other isomers weren't searched for, and may lie lower. The check that follows covers only the members that are marked as within it. On 16 measured thresholds of dissociative ionisation (of halomethanes, three hydrides and three carbonyls), ωB97M-V is off by a mean of 0.25 eV (2.1%), which passes the limit of 3% that was set beforehand, as do its trends."], "members": [{"member": "e⁻ + GaCl → Ga⁺ + Cl + 2 e⁻", "ωB97M-V": 10.67, "PBE0-D3(BJ)": 10.77, "r²SCAN-D4": 10.96, "B2GP-PLYP-D3(BJ)": 10.69, "CCSD(T)": 10.69}, {"member": "e⁻ + GaClBr → GaBr⁺ + Cl + 2 e⁻", "ωB97M-V": 11.63, "PBE0-D3(BJ)": 11.68, "r²SCAN-D4": 11.84, "B2GP-PLYP-D3(BJ)": 11.6, "CCSD(T)": 11.64}, {"member": "e⁻ + GaClBr2 → GaBr2⁺ + Cl + 2 e⁻", "ωB97M-V": 11.86, "PBE0-D3(BJ)": 11.84, "r²SCAN-D4": 11.94, "B2GP-PLYP-D3(BJ)": 11.8, "CCSD(T)": 11.88}], "agreement": {"margin": 0.05, "all methods": {"on_each_member's_sign": {"agree": 3, "disagree": 0}, "on_each_pair's_order": {"agree": 3, "disagree": 0}}, "PBE0-D3(BJ) against ωB97M-V": {"on_each_member's_sign": {"agree": 3, "disagree": 0}, "on_each_pair's_order": {"agree": 3, "disagree": 0}, "mean_difference": 0.0433, "mean_absolute_difference_as_percent_of_the_mean_size": 0.5, "mean_absolute_difference_in_changes_between_members_as_percent_of_their_mean_size": 10.1}, "r²SCAN-D4 against ωB97M-V": {"on_each_member's_sign": {"agree": 3, "disagree": 0}, "on_each_pair's_order": {"agree": 3, "disagree": 0}, "mean_difference": 0.193, "mean_absolute_difference_as_percent_of_the_mean_size": 1.7, "mean_absolute_difference_in_changes_between_members_as_percent_of_their_mean_size": 17.6}, "B2GP-PLYP-D3(BJ) against ωB97M-V": {"on_each_member's_sign": {"agree": 3, "disagree": 0}, "on_each_pair's_order": {"agree": 3, "disagree": 0}, "mean_difference": -0.0233, "mean_absolute_difference_as_percent_of_the_mean_size": 0.3, "mean_absolute_difference_in_changes_between_members_as_percent_of_their_mean_size": 6.7}, "CCSD(T) against ωB97M-V": {"on_each_member's_sign": {"agree": 3, "disagree": 0}, "on_each_pair's_order": {"agree": 3, "disagree": 0}, "mean_difference": 0.0167, "mean_absolute_difference_as_percent_of_the_mean_size": 0.1, "mean_absolute_difference_in_changes_between_members_as_percent_of_their_mean_size": 0.8}}}, {"quantity": "the threshold at 0 K of dissociative attachment, with the electron on what remains, in eV", "methods_and_checks": ["A threshold is the least energy that an electron has to bring for the parts at rest, with no barrier or resonance calculated, and a negative one means that the step gives out energy. Single points in PySCF, in a triple-zeta basis with diffuse functions (quadruple zeta for CCSD(T)), on ωB97X-D3(BJ) structures, with a shared spin–orbit shift and, unless the value is vertical, zero-point energy. A member may never have been made. Each ion has the lowest form that any start reached. Other isomers weren't searched for, and may lie lower. Thresholds of attachment aren't checked against measurements."], "members": [{"member": "e⁻ + GaCl → Ga⁻ + Cl", "note": "One determinant may give only part of the spin–orbit lowering of the free Ga⁻, so thresholds that produce it may be too high.", "ωB97M-V": 4.58, "PBE0-D3(BJ)": 4.4, "r²SCAN-D4": 4.38, "B2GP-PLYP-D3(BJ)": 4.57, "CCSD(T)": 4.46}, {"member": "e⁻ + GaClBr → GaBr⁻ + Cl", "ωB97M-V": 1.75, "PBE0-D3(BJ)": 1.78, "r²SCAN-D4": 1.86, "B2GP-PLYP-D3(BJ)": 1.78, "CCSD(T)": 1.7}, {"member": "e⁻ + GaClBr2 → GaBr2⁻ + Cl", "ωB97M-V": 0.87, "PBE0-D3(BJ)": 0.95, "r²SCAN-D4": 1.0, "B2GP-PLYP-D3(BJ)": 0.94, "CCSD(T)": 0.92}], "agreement": {"margin": 0.05, "all methods": {"on_each_member's_sign": {"agree": 3, "disagree": 0}, "on_each_pair's_order": {"agree": 3, "disagree": 0}}, "PBE0-D3(BJ) against ωB97M-V": {"on_each_member's_sign": {"agree": 3, "disagree": 0}, "on_each_pair's_order": {"agree": 3, "disagree": 0}, "mean_difference": -0.0233, "mean_absolute_difference_as_percent_of_the_mean_size": 4.0, "mean_absolute_difference_in_changes_between_members_as_percent_of_their_mean_size": 7.0}, "r²SCAN-D4 against ωB97M-V": {"on_each_member's_sign": {"agree": 3, "disagree": 0}, "on_each_pair's_order": {"agree": 3, "disagree": 0}, "mean_difference": 0.0133, "mean_absolute_difference_as_percent_of_the_mean_size": 6.1, "mean_absolute_difference_in_changes_between_members_as_percent_of_their_mean_size": 8.9}, "B2GP-PLYP-D3(BJ) against ωB97M-V": {"on_each_member's_sign": {"agree": 3, "disagree": 0}, "on_each_pair's_order": {"agree": 3, "disagree": 0}, "mean_difference": 0.03, "mean_absolute_difference_as_percent_of_the_mean_size": 1.5, "mean_absolute_difference_in_changes_between_members_as_percent_of_their_mean_size": 2.2}, "CCSD(T) against ωB97M-V": {"on_each_member's_sign": {"agree": 3, "disagree": 0}, "on_each_pair's_order": {"agree": 3, "disagree": 0}, "mean_difference": -0.04, "mean_absolute_difference_as_percent_of_the_mean_size": 3.1, "mean_absolute_difference_in_changes_between_members_as_percent_of_their_mean_size": 4.6}}}]}